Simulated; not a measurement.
{"formula": "Ti2Nb3Al4", "space_group": "C2/m", "property": "electric field gradients and quadrupole couplings", "method": {"name": "r²SCAN", "program": "our DFT code", "known_error": "In our tests on 74 crystals, 83 quadrupole couplings of various elements lay typically 10% from the measured ones, and within 25% four times in five, though small ones can be far off."}, "notes": ["The gradients are for atoms at rest. Vzz is the tensor's principal value of largest size. A coupling is the size of eQVzz/h, for the isotope's tabulated quadrupole moment Q (Stone, IAEA, INDC(NDS)-0833, 2021). A site's number counts its element's sites in the structure's order."], "caution": "Some of these results are doubtful; see the notes after them.", "structure": {"cell": {"a": 9.288, "b": 3.808, "c": 8.955, "beta": 109.33}, "sites": [["Ti", "4i", 0.3367, 0, 0.7878], ["Nb", "2a", 0, 0, 0], ["Nb", "4i", 0.329, 0, 0.4337], ["Al", "4i", 0.0022, 0, 0.3337], ["Al", "4i", 0.3334, 0, 0.1097]], "relaxed_in": "r²SCAN", "starting_structure": "a calculated one from the Alexandria database"}, "values": {"sites": {"Ti": {"Vzz_1e21_V_per_m2": 3.83, "asymmetry": 0.6, "isotope": "49Ti", "quadrupole_coupling_size_MHz": 22.9, "highest_NQR_line_MHz": 4.72}, "Nb1": {"Vzz_1e21_V_per_m2": 2.72, "asymmetry": 0.85, "isotope": "93Nb", "quadrupole_coupling_size_MHz": 21.0, "highest_NQR_line_MHz": 3.29}, "Nb2": {"Vzz_1e21_V_per_m2": -4.18, "asymmetry": 0.22, "isotope": "93Nb", "quadrupole_coupling_size_MHz": 32.3, "highest_NQR_line_MHz": 5.37}, "Al1": {"Vzz_1e21_V_per_m2": -1.5, "asymmetry": 0.44, "Vzz_axis": "at 44° to its shortest bond (to Nb)", "isotope": "27Al", "quadrupole_coupling_size_MHz": 5.31, "highest_NQR_line_MHz": 1.54}, "Al2": {"Vzz_1e21_V_per_m2": -2.92, "asymmetry": 0.03, "Vzz_axis": "at 90° to its shortest bond (to Al)", "isotope": "27Al", "quadrupole_coupling_size_MHz": 10.4, "highest_NQR_line_MHz": 3.11}}}, "ground_state": {"method": "r²SCAN", "program": "our DFT code", "energy_above_hull_meV_per_atom": 39, "magnetic_order": "none"}, "repeats": [{"of": "a calculation of field gradients", "report": ["Electric field gradients at Al, by VASP in r²SCAN, for the crystal at rest. Vzz is the tensor's principal value of largest size, in 10²¹ V/m², and η its asymmetry. C_Q is the size of eQVzz/h, for ²⁷Al, which has spin 5/2 and Q = +146.6 mb. Every atom is held where it was in our DFT code's calculation of the field gradients.", "Al1: Vzz = −1.53 at 44° to its shortest bond (to Nb) and η = 0.50, so ²⁷Al has C_Q = 5.41 MHz and its highest NQR line at 1.55 MHz.", "Al2: Vzz = −2.94 at 90° to its shortest bond (to Al) and η = 0.06, so ²⁷Al has C_Q = 10.4 MHz and its highest NQR line at 3.13 MHz.", "Of these sites Al2 counts, since its gradient is the largest.", "Vzz at other sites: Ti +4.05, Nb1 +2.86, Nb2 −4.29.", "In our tests in r²SCAN, gradients of over 10²¹ V/m² differed between the two codes by 2.5% in the median, and by 14% or more at one site in ten.", "The number of sites follows from the structure, which the repeat holds, so it isn't checked."]}], "notes_on_the_results": {"notes": ["By Löwdin's projections, Al1's p orbital along the axis of Vzz holds 0.88 electrons, and the two across it 0.75 each on average; Al2's p orbital along the axis of Vzz holds 0.95 electrons, and the two across it 0.72 each on average. These counts move charge from anions to cations, so they compare only between sites with like neighbours, and to about 0.03 electron. In our tests such counts followed large changes of a gradient, but not always those of about 10%.", "At Ti, Nb1 and Nb2, a coarser mesh of k-points may change the gradient by up to a quarter, or by 0.04 × 10²¹ V/m² where it is small.", "Where the asymmetry is near 1, Vzz's sign and axis say little."]}, "run_times": {"this_property": ["Our DFT code, r²SCAN single point with electric field gradients, 2 runs (9 atoms): 15 s (1,296 k-points) and 26 s (2,904 k-points) on 16 vCPUs (AMD EPYC).", "Our DFT code, r²SCAN single point (9 atoms, 675 k-points): 11 s on 16 vCPUs (AMD EPYC).", "Together these used 14 vCPU-minutes."]}}